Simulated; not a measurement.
{"formula": "C10H4Cl5NO2S", "space_group": "P-1", "property": "relaxed structure and formation energy", "method": {"name": "r²SCAN+rVV10", "program": "dft", "known_error": "On molecular and organic crystals with hydrogen in our tests, none with a Hubbard U, it put 14 formation energies 0.1 eV per atom below their measured enthalpies, and made volumes 5% too small, on average. Its competing phases and elements may have used any of our builds. Put on one zero, their energies agreed within 0.13 meV per atom in nine of ten, but about one magnetic run in fifty ended in another state."}, "notes": ["The hull is built from a list of measured and predicted phases of these elements, in the same method. Most of those were relaxed by a learned potential and then loosely by DFT, which in a few left the potential's cell as it was.", "The cohesive energy is relative to free atoms, and not to free molecules.", "An organic compound can lie far above the hull and still keep, since its bonds change only over high barriers.", "The groups are judged by their atoms' distances, and leave out bonds to metals.", "A label such as C1 counts that element's sites, in the structure's order.", "The formation energy is relative to graphite, H₂ molecules, O₂ molecules, N₂ molecules, orthorhombic S₈ and Cl₂ molecules.", "Our list of phases has no other structure of this formula, so none was compared.", "In a crystal of molecules, the gap in r²SCAN+rVV10 was typically 35 to 45% narrower than by G₀W₀ in our tests."], "structure": {"cell": {"a": 6.561, "b": 10.566, "c": 10.671, "alpha": 68.87, "beta": 84.59, "gamma": 79.82}, "sites": [["C", "2i", 0.003, 0.3168, 0.022], ["C", "2i", 0.1052, 0.3371, 0.2227], ["C", "2i", 0.1025, 0.6258, 0.7462], ["C", "2i", 0.1587, 0.3078, 0.1059], ["C", "2i", 0.2043, 0.6431, 0.9494], ["C", "2i", 0.2569, 0.6141, 0.8327], ["C", "2i", 0.2613, 0.7257, 0.49], ["C", "2i", 0.3479, 0.7393, 0.3644], ["C", "2i", 0.4007, 0.0982, 0.7159], ["C", "2i", 0.4188, 0.8649, 0.2723], ["H", "2i", 0.2242, 0.3316, 0.2891], ["H", "2i", 0.3187, 0.2771, 0.0802], ["H", "2i", 0.3209, 0.6345, 0.0187], ["H", "2i", 0.417, 0.581, 0.8089], ["O", "2i", 0.2994, 0.5231, 0.3856], ["O", "2i", 0.4477, 0.6472, 0.202], ["N", "2i", 0.3657, 0.6301, 0.3145], ["S", "2i", 0.1696, 0.5803, 0.6011], ["Cl", "2i", 0.068, 0.2766, 0.8783], ["Cl", "2i", 0.2332, 0.2026, 0.5928], ["Cl", "2i", 0.2535, 0.9682, 0.1468], ["Cl", "2i", 0.2394, 0.867, 0.5359], ["Cl", "2i", 0.3214, 0.9479, 0.8163]], "relaxed_in": "r²SCAN+rVV10", "before_relaxation": {"source": "a measured one from the Crystallography Open Database", "space_group": "P-1", "cell": {"a": 6.65, "b": 10.787, "c": 10.857, "alpha": 70.48, "beta": 87.41, "gamma": 83.68}, "sites": [["C", "2i", 0.0061, 0.3144, 0.0362], ["C", "2i", 0.0929, 0.3296, 0.2395], ["C", "2i", 0.1062, 0.6298, 0.741], ["C", "2i", 0.1512, 0.3006, 0.1272], ["C", "2i", 0.1932, 0.6428, 0.9477], ["C", "2i", 0.2502, 0.6135, 0.8354], ["C", "2i", 0.2752, 0.7216, 0.4957], ["C", "2i", 0.356, 0.7341, 0.376], ["C", "2i", 0.4019, 0.1058, 0.7168], ["C", "2i", 0.4209, 0.8577, 0.2819], ["H", "2i", 0.1898, 0.3212, 0.3042], ["H", "2i", 0.2879, 0.2726, 0.1123], ["H", "2i", 0.2886, 0.6324, 0.0139], ["H", "2i", 0.3863, 0.5833, 0.8219], ["O", "2i", 0.2971, 0.5242, 0.3926], ["O", "2i", 0.4413, 0.6428, 0.2175], ["N", "2i", 0.3662, 0.6267, 0.3257], ["S", "2i", 0.1737, 0.5833, 0.6014], ["Cl", "2i", 0.0769, 0.2769, 0.8959], ["Cl", "2i", 0.2245, 0.2047, 0.6095], ["Cl", "2i", 0.2391, 0.9581, 0.1697], ["Cl", "2i", 0.2677, 0.8589, 0.5421], ["Cl", "2i", 0.3257, 0.9603, 0.8236]]}}, "values": {"formation_energy_eV_per_atom": -0.031, "energy_above_hull_meV_per_atom": 410, "cohesive_energy_eV_per_atom": 4.66, "band_gap_eV": 2.33, "gap_is_direct": false, "least_direct_gap_eV": 2.36, "density_g_per_cm3": 1.86, "volume_Å3_per_atom": 14.76, "magnetic_order": "none", "covalent_groups_of_non_metals_per_formula_unit": {"C10H4Cl5NO2S": 1}, "dimensions_of_bonding": 0, "is_polar": false, "nearest_neighbours_Å": {"C–H": 1.08, "O–N": 1.23, "C–C": 1.34, "C–Cl": 1.7, "C–S": 1.73}, "neighbours": {"C1 and C10": "2 C at 1.34 to 1.46 Å (122 to 123° apart) and 1 Cl at 1.72 to 1.73 Å", "C2, C4, C5 and C6": "1 H at 1.08 Å and 2 C at 1.39 Å (C–C–C 119 to 120°)", "C3": "2 C at 1.39 Å (121° apart) and 1 S at 1.78 Å", "C7": "1 C at 1.37 Å, 1 Cl at 1.71 Å and 1 S at 1.73 Å", "C8": "2 C at 1.37 and 1.46 Å and 1 N at 1.42 Å", "C9": "1 C at 1.34 Å and 2 Cl at 1.70 and 1.72 Å", "H1, H2, H3 and H4": "1 C at 1.08 Å", "O1 and O2": "1 N at 1.23 to 1.24 Å", "N": "2 O at 1.23 and 1.24 Å (124° apart) and 1 C at 1.42 Å", "S": "2 C at 1.73 and 1.78 Å (102° apart)", "Cl1, Cl2, Cl3, Cl4 and Cl5": "1 C at 1.70 to 1.73 Å"}, "lowest_mixture_of_other_formulas": [{"formula": "C", "share_of_atoms": 0.348}, {"formula": "NH4Cl", "space_group": "P-43m", "share_of_atoms": 0.261, "formation_energy_eV_per_atom": -0.706, "structure_is_from": "the Materials Project"}, {"formula": "C2Cl6", "space_group": "Pnma", "share_of_atoms": 0.174, "formation_energy_eV_per_atom": -0.301, "structure_is_from": "the Materials Project"}, {"formula": "CO2", "space_group": "Pa-3", "share_of_atoms": 0.13, "formation_energy_eV_per_atom": -1.384, "structure_is_from": "the Materials Project"}, {"formula": "S2Cl2", "space_group": "Fdd2", "share_of_atoms": 0.087, "formation_energy_eV_per_atom": -0.269, "structure_is_from": "the Materials Project"}], "energy_above_that_mixture_meV_per_atom": 410}, "measured": ["Measured at 294 K: a = 6.650 Å, b = 10.787 Å, c = 10.857 Å, α = 70.48°, β = 87.41° and γ = 83.68° (Ibis et al., Acta Crystallographica E, 2006; COD 2207992). The relaxed volume is 7.0% smaller. In the measured cell, the relaxed fractional coordinates put every atom but H within 0.26 Å of its measured place, and every H within 0.39 Å. A measured place of H is often rough, above all where it was found with X-rays, which hardly see H and put it too near the atom that it is bonded to. One C atom's nearest C in the measured crystal lies at 1.28 Å, and in the relaxed one those two lie 1.34 Å apart. Either the calculation or the measurement may be at fault, since published coordinates are often much less sure than the cell.", "Measured: volume 15.86 Å³/atom (294 K, diffraction)."], "notes_on_the_results": {"notes": ["DFT reaches this structure both by itself and after a learned potential has taken the relaxation's first steps. No distortion of lower symmetry was looked for, except any that an order of spins or orbitals brings, so the crystal may be unstable against one.", "Its volume ends 7% smaller than in the measured structure from which it began. The calculation leaves out thermal and zero-point expansion.", "The strongest bonds, judged by their lengths, form separate C₁₀H₄O₂NSCl₅ groups, and the shortest contact between those is H–O at 2.25 Å. Between atoms other than H it is C–O at 3.20 Å.", "No moments survive from a start with parallel spins.", "The band gap is indirect, from a point near k = (0.17, 0.25, −0.28) to the zone-boundary point k = (0, 0.5, 0.5). The least direct gap lies at the zone-boundary point k = (0, 0.5, 0.5). Here k is in the reciprocal axes of the conventional cell."]}, "run_times": {"relaxation_and_ground_state": ["The learned potential PET-MAD, first guess at the structure, which DFT may not use (46 atoms): 25 s on 4 vCPUs (AMD EPYC).", "r²SCAN+rVV10 single point, 2 runs (46 atoms, 18 k-points, spin-polarised): 19 to 25 s each on 16 vCPUs (Intel Xeon).", "r²SCAN+rVV10 relaxation, 5 runs (46 atoms): from 15 s (18 k-points, 2 steps) to 58 s (18 k-points, 14 steps) on 16 vCPUs (Intel Xeon), summing to 2.9 min.", "r²SCAN+rVV10 single point with band energies, 2 runs (46 atoms, 18 k-points, bands at 75 k-points): 15 to 39 s each on 16 vCPUs (AMD EPYC).", "Together these used 74 vCPU-minutes."]}}